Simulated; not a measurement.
{"formula": "Cs2Rh3S4", "space_group": "Fmmm", "property": "orbital make-up of the electronic states", "method": {"name": "r²SCAN+rVV10, with Löwdin's projections of the states", "program": "our DFT code", "known_error": "In our tests on 61 crystals, our DFT code and VASP agreed within 0.05 eV on a centre and 1 point on a share nine times in ten, but another choice of orbitals often changes a share by 10 to 60% of itself, and typically moves a centre by 0.1 eV, or by 0.3 for an early metal's d and 0.7 for a metal's p."}, "notes": ["Our DFT code projects the states on free atoms' orbitals, made orthogonal by Löwdin's method, and our own script averages over energy, so counts and shares are approximate.", "A shell's centre is the mean energy of the middle 80% of its filled states, over all its element's atoms, and its marks are the means around their 10% and 90% points. Its count includes its share of the bonds, so a formally empty shell has one too.", "Energies are from the valence-band top, and states are counted down to −12 eV, or −17 for Cs 5p and S 3p. A shell may have gaps between its marks, so its centre is a mean and needn't be a level. Weight in a distant band can pull a mark far out, and the centre too.", "The shares of the highest filled and the lowest empty state are means over any states that are degenerate with them. Those within 0.3 eV can differ, since a flatter band nearby can outweigh that state.", "The rest of the states lies in shells that aren't named, such as most elements' outer s, or in no orbital, as between the atoms. Most metals' empty p shells aren't projected on, so their neighbours' counts and shares take in part of that weight.", "The empty d shell of Cs isn't projected on, so the other atoms' shares take in part of that weight.", "These states are calculated without spin–orbit coupling, which would split Cs 5p.", "The remaining notes are on the crystal's structure and ground state.", "r²SCAN+rVV10 can choose the wrong magnetic order, or give one to a crystal that really has none."], "caution": "The crystal's structure or ground state is in some doubt; see the notes after the results.", "structure": {"cell": {"a": 6.035, "b": 10.325, "c": 14.508}, "sites": [["Cs", "8i", 0, 0, 0.3369], ["Rh", "4a", 0, 0, 0], ["Rh", "8e", 0.25, 0.25, 0], ["S", "16m", 0, 0.1674, 0.1076]], "relaxed_in": "r²SCAN+rVV10", "starting_structure": "a calculated one from the Alexandria database"}, "values": {"filled_shells": {"Cs 5p": {"electrons_per_atom": 6.0, "centre_eV": -8.82, "lower_mark_eV": -9.2, "upper_mark_eV": -8.1}, "Rh 4d": {"electrons_per_atom": 8.0, "centre_eV": -2.48, "lower_mark_eV": -5.3, "upper_mark_eV": -0.9}, "S 3p": {"electrons_per_atom": 4.6, "centre_eV": -3.75, "lower_mark_eV": -5.8, "upper_mark_eV": -1.1}}, "shares_within_0.3_eV_of_the_valence_band_top_percent": {"Rh 4d": 67, "S 3p": 26, "the rest": 7}, "shares_within_0.3_eV_of_the_conduction_band_bottom_percent": {"Rh 4d": 57, "S 3p": 40, "the rest": 2}, "shares_of_the_highest_filled_state_percent": {"Rh 4d": 69, "S 3p": 25, "the rest": 7}, "shares_of_the_lowest_empty_state_percent": {"S 3p": 56, "Rh 4d": 43, "the rest": 1}}, "ground_state": {"method": "r²SCAN+rVV10", "program": "our DFT code", "energy_above_hull_meV_per_atom": 0, "magnetic_order": "antiferromagnetic", "kind_of_order_is_decided_in_this_method": false}, "notes_on_the_results": {"notes": ["The highest energy at which Cs 5p holds most of the states is −8.40 eV, and the next band begins 1.55 eV above that.", "The remaining notes are on the crystal's structure and ground state.", "The magnetic order is undecided, since the lowest states are too close to rank with confidence.", "Calculated moments can open a gap as narrow as this crystal's in one that is really a metal, as r²SCAN's do in TaSe₂, though a real gap may also be wider.", "The ground state leaves out spin–orbit coupling, which is strong on Rh, and can change or remove the moments, and with them the order and any gap."]}, "run_times": {"this_property": ["Our DFT code, r²SCAN+rVV10 single point with density of states (18 atoms, 108 k-points, 484-point k-mesh for the density of states, spin-polarised): 1.8 min on 16 vCPUs (Intel Xeon)."]}}